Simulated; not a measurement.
{"formula": "LiBeP", "space_group": "P4/nmm", "property": "Seebeck coefficient against doping and temperature", "of": {"carriers": "holes"}, "method": {"name": "Boltzmann equation at a constant relaxation time, on r²SCAN's bands with spin–orbit coupling", "program": "The DFT code and BoltzTraP2 26.3.1", "known_error": "In our only tests with gaps over 1 eV in r²SCAN, on three oxides and TiCoSb, whose gaps reach 2.2 eV, it fell short of all 14 measured coefficients, typically by a third."}, "notes": ["BoltzTraP2 interpolated the bands from 550 k-points that symmetry leaves distinct, and misses further points near the edges by about 1 meV.", "Each mass is that of one parabolic band with as many holes and the same conductivity or Seebeck coefficient.", "The values without an axis are for grains of all orientations side by side.", "While one sign of carrier conducts, the coefficient depends on how the relaxation time changes with energy, and not on its length. The second set of values has scattering in proportion to the density of states, which in doped crystals missed measurements by more, nearly always falling short, and sometimes had the wrong sign.", "The highest power factor is sought among the dopings of 10¹⁷ to 10²¹ per cm³ that give the coefficient the carriers' own sign, and leave the Fermi level within 0.5 eV of the gap.", "Doping only moves the Fermi level in the static crystal's bands, which is crude at 10²¹ per cm³. Phonon drag and polarons are left out, and whether the crystal can be so doped or so heated isn't calculated.", "The remaining notes are on the crystal's structure and ground state.", "The gap in r²SCAN is typically 20 to 30% too narrow, by our tests."], "caution": "Some of these results are doubtful; see the notes after them.", "structure": {"origin_choice": 2, "cell": {"a": 3.608, "c": 6.003}, "sites": [["Li", "2c", 0.25, 0.25, 0.3535], ["Be", "2a", 0.75, 0.25, 0], ["P", "2c", 0.25, 0.25, 0.783]], "relaxed_in": "r²SCAN", "starting_structure": "a measured one from the Crystallography Open Database"}, "values": {"net_doping_per_cm3": [1e+18, 1e+19, 1e+20, 1e+21], "seebeck_coefficient_microvolt_per_K": {"300 K": [571, 373, 181, 45], "600 K": [648, 450, 254, 88], "900 K": [696, 498, 302, 124]}, "seebeck_coefficient_with_scattering_by_density_of_states_microvolt_per_K": {"300 K": [531, 335, 152, 23], "600 K": [611, 413, 219, 51], "900 K": [653, 456, 259, 81]}, "seebeck_coefficient_by_axis_microvolt_per_K": {"a": {"300 K": [572, 374, 182, 46], "600 K": [650, 452, 257, 91], "900 K": [699, 501, 305, 128]}, "c": {"300 K": [562, 364, 172, 33], "600 K": [632, 434, 238, 63], "900 K": [671, 473, 276, 89]}}, "conductivity_over_relaxation_time_1e18_per_ohm_m_s": {"300 K": [0.069, 0.69, 6.8, 60], "600 K": [0.065, 0.65, 6.4, 58], "900 K": [0.061, 0.61, 6.0, 55]}, "conductivity_over_relaxation_time_by_axis_1e18_per_ohm_m_s": {"a": {"300 K": [0.088, 0.88, 8.8, 80], "600 K": [0.085, 0.85, 8.5, 77], "900 K": [0.081, 0.81, 8.0, 74]}, "c": {"300 K": [0.029, 0.29, 2.8, 20], "600 K": [0.025, 0.25, 2.4, 18], "900 K": [0.021, 0.21, 2.1, 16]}}, "undoped_seebeck_coefficient_microvolt_per_K": {"900 K": -19}, "undoped_seebeck_coefficient_with_scattering_by_density_of_states_microvolt_per_K": {"900 K": -694}, "undoped_seebeck_coefficient_by_axis_microvolt_per_K": {"a": {"900 K": -30}, "c": {"900 K": 67}}, "undoped_conductivity_over_relaxation_time_1e18_per_ohm_m_s": {"900 K": 0.00092}, "undoped_conductivity_over_relaxation_time_by_axis_1e18_per_ohm_m_s": {"a": {"900 K": 0.0012}, "c": {"900 K": 0.00029}}, "undoped_carriers_of_each_sign_per_cm3": {"900 K": 6900000000000000.0}, "fermi_level_below_the_valence_band_top_eV": {"300 K": [-0.1, -0.04, 0.03, 0.21], "600 K": [-0.26, -0.14, -0.01, 0.19], "900 K": [-0.44, -0.26, -0.08, 0.17]}, "conductivity_mass_in_electron_masses": {"300 K": [0.41, 0.41, 0.42, 0.47], "600 K": [0.43, 0.43, 0.44, 0.49], "900 K": [0.46, 0.46, 0.47, 0.51]}, "seebeck_mass_in_electron_masses": {"300 K": [1.8, 1.8, 1.7, 1.5], "600 K": [1.7, 1.7, 1.6, 1.5], "900 K": [1.6, 1.6, 1.6, 1.6]}, "highest_power_factor_over_relaxation_time_1e10_W_per_m_K2_s": {"300 K": 23, "600 K": 52, "900 K": 86}, "doping_at_that_power_factor_per_cm3": {"300 K": 1e+20, "600 K": 4e+20, "900 K": 7e+20}, "seebeck_coefficient_at_that_power_factor_microvolt_per_K": {"300 K": 154, "600 K": 154, "900 K": 152}, "gap_of_these_bands_eV": 1.51}, "ground_state": {"method": "r²SCAN", "program": "dft", "energy_above_hull_meV_per_atom": 0, "magnetic_order": "none"}, "notes_on_the_results": {"notes": ["The bands have a gap of 1.51 eV, against a gap of 1.52 eV without spin–orbit coupling.", "Within 0.3 eV of their top, the valence bands have maxima at Γ (one valley) and at Γ (one valley, 0.04 eV lower).", "The undoped values hang on the gap, and the coefficient above all on the assumption that electrons and holes have the same relaxation time. At 900 K they hold only for a perfect crystal, since a real one's defects can outnumber so few carriers. At 900 K the coefficient can be tens of μV/K off, since the sums count no state over 18 kT from the Fermi level. At 300 and 600 K the gap is too wide for the sums to give them."]}, "run_times": {"this_property": ["r²SCAN+SOC single point with band energies (6 atoms, 128 k-points, bands at 60 k-points): 8 s on 4 vCPUs (AMD EPYC).", "r²SCAN+SOC single point with band energies, 3 runs (6 atoms, 128 k-points): from 6 s (bands at 175 k-points) to 8 s (bands at 140 k-points) on 16 vCPUs (AMD EPYC), summing to 20 s.", "BoltzTraP2, band interpolation and Boltzmann transport (6 atoms, 7 bands, 550 irreducible k-points): 33 s on 4 vCPUs (AMD EPYC).", "BoltzTraP2, band interpolation and search for valleys (6 atoms, 7 bands, 550 irreducible k-points): 30 s on 4 vCPUs (AMD EPYC).", "Together these used 10 vCPU-minutes."]}}